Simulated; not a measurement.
{"formula": "RbAg2VCl8", "space_group": "P-1", "property": "electric field gradients and quadrupole couplings", "method": {"name": "r²SCAN+rVV10", "program": "dft", "known_error": "In our tests on 74 crystals, none a known magnet or with a U, 83 quadrupole couplings lay typically 10% from the measured ones, but small ones can be far off, and in four salts with nearly degenerate d orbitals Fe's Mössbauer splittings were mostly 1.6 to 3 times too large."}, "notes": ["The gradients are for atoms at rest. Vzz is the tensor's principal value of largest size. A coupling is the size of eQVzz/h, for the isotope's tabulated quadrupole moment Q (Stone, IAEA, INDC(NDS)-0833, 2021). A site's number counts its element's sites in the structure's order.", "The gradients are those of the magnetic state, whose order, uneven filling of the orbitals or slight distortion can give a site a gradient or an asymmetry that the structure's symmetry forbids. Where it makes a site's atoms differ, the largest is given. An NQR line leaves out the hyperfine field of that order, which would split it.", "The remaining notes are on the crystal's structure and ground state.", "Without a U, the gap in r²SCAN+rVV10 of a compound with moments on an open d shell can be several times too narrow.", "r²SCAN+rVV10 can choose the wrong magnetic order, or give one to a crystal that really has none."], "caution": "Some of these results are doubtful; see the notes after them.", "structure": {"cell": {"a": 6.351, "b": 6.135, "c": 7.743, "alpha": 76.53, "beta": 86.04, "gamma": 87.57}, "sites": [["Rb", "1a", 0, 0, 0], ["Ag", "2i", 0.4672, 0.509, 0.7639], ["V", "1g", 0, 0.5, 0.5], ["Cl", "2i", 0.0147, 0.5558, 0.7857], ["Cl", "2i", 0.1746, 0.8178, 0.3934], ["Cl", "2i", 0.3229, 0.2905, 0.5372], ["Cl", "2i", 0.493, 0.2119, 0.0561]], "relaxed_in": "r²SCAN+rVV10", "starting_structure": "a calculated one from the Alexandria database"}, "values": {"sites": {"Rb": {"Vzz_1e21_V_per_m2": -2.21, "asymmetry": 0.97, "isotope": "87Rb", "quadrupole_coupling_size_MHz": 7.14, "highest_NQR_line_MHz": 4.09}, "Ag": {"Vzz_1e21_V_per_m2": -2.65, "asymmetry": 0.95}, "V": {"Vzz_1e21_V_per_m2": 5.33, "asymmetry": 0.54, "isotope": "51V", "quadrupole_coupling_size_MHz": 6.71, "highest_NQR_line_MHz": 1.39}, "Cl1": {"Vzz_1e21_V_per_m2": 9.5, "asymmetry": 0.32, "Vzz_axis": "towards a neighbouring V", "isotope": "35Cl", "quadrupole_coupling_size_MHz": 18.8, "highest_NQR_line_MHz": 9.54}, "Cl2": {"Vzz_1e21_V_per_m2": 7.92, "asymmetry": 0.26, "Vzz_axis": "towards a neighbouring V", "isotope": "35Cl", "quadrupole_coupling_size_MHz": 15.7, "highest_NQR_line_MHz": 7.91}, "Cl3": {"Vzz_1e21_V_per_m2": 6.45, "asymmetry": 0.88, "Vzz_axis": "towards a neighbouring V", "isotope": "35Cl", "quadrupole_coupling_size_MHz": 12.7, "highest_NQR_line_MHz": 7.15}, "Cl4": {"Vzz_1e21_V_per_m2": 13.0, "asymmetry": 0.95, "Vzz_axis": "at 21° to its shortest bond (to Ag)", "isotope": "35Cl", "quadrupole_coupling_size_MHz": 25.7, "highest_NQR_line_MHz": 14.7}}}, "ground_state": {"method": "r²SCAN+rVV10", "program": "dft", "energy_above_hull_meV_per_atom": 50, "magnetic_order": "antiferromagnetic"}, "notes_on_the_results": {"notes": ["By Löwdin's projections, Cl1's p orbital along the axis of Vzz holds 1.71 electrons, and the two across it 1.89 each on average; Cl2's p orbital along the axis of Vzz holds 1.70 electrons, and the two across it 1.84 each on average; Cl4's p orbital along the axis of Vzz holds 1.67 electrons, and the two across it 1.91 each on average. These counts move charge from anions to cations, so they compare only between sites with like neighbours, and to about 0.03 electron. In our tests such counts followed large changes of a gradient, but not always those of about 10%.", "Where the asymmetry is near 1, Vzz's sign and axis say little.", "The remaining notes are on the crystal's structure and ground state.", "The crystal's relaxation moved far from the starting structure."]}, "run_times": {"this_property": ["r²SCAN+rVV10 single point with electric field gradients (24 atoms, 192 k-points, spin-polarised): 8.5 min on 16 vCPUs (Intel Xeon).", "r²SCAN+rVV10 single point (24 atoms, 192 k-points, spin-polarised): 8.3 min on 16 vCPUs (Intel Xeon).", "Together these used 4.5 vCPU-hours."]}}